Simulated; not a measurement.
{"formula": "CrNiSi", "space_group": "Pnma", "property": "dilute substitutional solute", "of": {"solute": "Ag"}, "method": {"name": "r²SCAN supercell, relaxed in a fixed cell and corrected for its strain", "program": "dft", "known_error": "In pure non-magnetic metals, plain r²SCAN missed 22 measured heats of solution by 0.13 eV on average and up to 0.5, 32 changes of volume by 0.6 Å³ and up to 3.8, with transition metals' the worst, and 18 bindings with a vacancy by 0.07 eV and up to 0.2, and all three heats at saturation were 0.3 to 0.7 eV too high; no compound was checked; no magnet was checked in this functional."}, "notes": ["One atom of Ag took the place of one of Cr or Ni or Si in an antiferromagnetic supercell of 72 atoms that repeats every 9.7 Å, and the atoms were relaxed in the fixed cell. Each of six unlike sites was calculated.", "The remaining notes are on the crystal's structure and ground state.", "r²SCAN can give a metal moments that are too large, or that the real one lacks, and can choose the wrong order.", "r²SCAN's large moments on Cr made several metals' volumes over 5% too large in our tests."], "caution": "The crystal's structure or ground state is in some doubt; see the notes after the results.", "structure": {"cell": {"a": 5.879, "b": 3.684, "c": 6.808}, "sites": [["Cr", "4c", 0.0178, 0.25, 0.1774], ["Ni", "4c", 0.1541, 0.25, 0.5624], ["Si", "4c", 0.2741, 0.25, 0.8769]], "relaxed_in": "r²SCAN", "starting_structure": "a calculated one from the Materials Project"}, "values": {"replaces": "Cr", "heat_of_solution_from_its_element_eV": 0.89, "chemical_potential_of_the_replaced_atom_for_that_heat_from_its_element_eV": -0.33, "heat_of_solution_at_saturation_eV": 0.89, "change_of_volume_Å3_per_solute_atom": 4.2}, "ground_state": {"method": "r²SCAN", "program": "dft", "energy_above_hull_meV_per_atom": 0, "magnetic_order": "antiferromagnetic"}, "notes_on_the_results": {"notes": ["Its heat of solution on Cr is 0.89 eV, counted from fcc Ag (space group Fm-3m). That is for the growth of the host that favours the solute most, with a chemical potential, counted from the element at 0 K, of −0.33 eV for Cr, in equilibrium with solid NiSi from the Materials Project. The heat would be 0.99 eV on Cr, 1.52 eV on Ni, 1.54 eV on Ni, 2.32 eV on Si and 2.36 eV on Si, in the growth that favours each. So those differences needn't be site preferences. The Ag prefers the site of Cr to that of Ni by 0.71 eV where the host is grown poorest in Cr, the site of Cr to that of Ni by 0.45 eV where it is poorest in Ni, and the site of Cr to that of Ni by 0.72 eV where it is poorest in Si. None of the compounds of Ag that were calculated would form first in that growth, so the heat at saturation is the same. The higher the heat at saturation, the less dissolves.", "With the Ag on Cr, relaxing moves the nearest atoms: 5 Si by 0.03 Å outwards on average; 6 Ni by 0.02 Å outwards on average; 2 Cr by 0.03 Å outwards. The Ag ends 0.06 Å off the site, and as nearest neighbours has 5 Si at 2.54 to 2.65 Å, 6 Ni at 2.68 to 2.81 Å and 2 Cr at 3.02 Å. By the cell's stress and the host's bulk modulus, each atom of Ag would swell the crystal by 4.2 Å³, or 34% of a mean atom's volume. The Ag itself has next to no moment. The cell has a net moment of 3.42 μB.", "On Cr the Ag would change the volume by +4.4 Å³, and has 5 Si at 2.53 to 2.64 Å, 6 Ni at 2.71 to 2.80 Å and 2 Cr at 3.03 Å. On Ni it would change the volume by +10.0 Å³, and has 4 Si at 2.40 to 2.43 Å, 6 Cr at 2.73 to 2.83 Å and 2 Ni at 2.78 Å. On Ni it would change the volume by +10.2 Å³, and has 4 Si at 2.42 Å, 2 Ni at 2.72 Å and 6 Cr at 2.75 to 2.82 Å. On Si it would change the volume by +10.1 Å³, and has 4 Ni at 2.46 to 2.48 Å and 5 Cr at 2.62 to 2.70 Å.", "No site between the atoms was calculated. Each cell was relaxed again after the Ag had been pushed 0.3 Å off its place, so that no symmetry could hold it. That gained no more than 0.02 eV. A lower form may still have been missed. Zero-point motion and the entropy of vibrations are left out.", "The remaining notes are on the crystal's structure and ground state.", "In its magnetic order, a distortion shifts atoms by up to 0.02 Å, which is averaged out in the structure that is given."]}, "run_times": {"this_property": ["Choice of a supercell: 2 s on 16 vCPUs (AMD EPYC).", "r²SCAN single point, 21 runs (spin-polarised): from 85 s (72 atoms, 3×3×3 k-mesh) to 19 min (72 atoms, 175 k-points) on 16 vCPUs, summing to 2.7 h.", "r²SCAN relaxation in a fixed cell, 18 runs (72 atoms, 3×3×3 k-mesh, spin-polarised): from 3.6 min (4 steps) to 9.8 min (5 steps) on 16 vCPUs (Intel Xeon), summing to 1.9 h.", "Together these used 74 vCPU-hours.", "Its runs, timed or not, include those on the perfect crystal, but not any shared ones behind its elements' energies and its competing phases."]}}